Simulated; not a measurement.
{"formula": "Ba3Ti3O8", "space_group": "P-1", "property": "vacancy", "of": {"defect": "Ti vacancy", "charge": 0}, "method": {"name": "r²SCAN+U (U = 1.4 eV on Ti) supercell, relaxed in a fixed cell", "program": "dft", "known_error": ""}, "notes": ["Only the neutral defect was calculated, though in a crystal with a gap a charged one may cost less.", "An element's sites are numbered in the order in which the structure lists them.", "The remaining notes are on the crystal's structure and ground state.", "r²SCAN+U can choose the wrong magnetic order, or give one to a crystal that really has none.", "A U can give moments to a compound with one d electron that really has none, as it does the metal SrVO₃, and VO₂, whose ions really pair.", "With a U, an order of the d orbitals can distort a crystal far more than it really does."], "caution": "The crystal's structure or ground state is in some doubt; see the notes after the results.", "values": {"formation_energy_with_its_atom_put_in_its_element_eV": null, "element_as": null, "change_of_net_moment_muB": null}, "structure": {"cell": {"a": 5.642, "b": 5.744, "c": 6.998, "alpha": 87.88, "beta": 89.24, "gamma": 61.1}, "sites": [["Ba", "1a", 0, 0, 0], ["Ba", "2i", 0.3364, 0.3288, 0.6694], ["Ti", "1b", 0, 0, 0.5], ["Ti", "2i", 0.3194, 0.3631, 0.1847], ["O", "1c", 0, 0.5, 0], ["O", "1e", 0.5, 0.5, 0], ["O", "2i", 0.1682, 0.6586, 0.335], ["O", "2i", 0.1685, 0.161, 0.3252], ["O", "2i", 0.3476, 0.8353, 0.6795]], "relaxed_in": "r²SCAN+U (U = 1.4 eV on Ti)", "starting_structure": "a calculated one from the Materials Project"}, "ground_state": {"method": "r²SCAN+U", "program": "dft", "energy_above_hull_meV_per_atom": 23, "magnetic_order": "antiferromagnetic"}, "notes_on_the_results": {"notes": ["Its energy isn't settled. With the atom put back, the supercell doesn't return to the crystal's state, but stays 0.25 eV above it. It changes the moments of atoms over 5.4 Å away by up to 1.3 μB, so the supercell has left the crystal's magnetic state. It changes how the orbitals are filled over 5.4 Å away, so the supercell has left the crystal's state. In a supercell of 112 atoms that repeats every 11.6 Å, the calculation gave 1.86 eV for the vacancy on Ti2, against Ti's fitted energy. Relaxed again without the vacancy, the supercell stays 0.25 eV above the undistorted crystal, so the vacancy is set against the undistorted one, with only 0.05 eV taken off for that. The cell's net moment changed by 2.00 μB. A lone vacancy's energy in this crystal may be very different, so nothing here counts as a value. A learned potential (PET-OMat) gave DFT its first guess. Five further starting structures for DFT, on one of the sites, had a new bond or two between the vacancy's anions, or one anion moved into the empty site. One of the second kind gave the lowest form. Such a starting structure might lower another site too.", "The remaining notes are on the crystal's structure and ground state.", "The crystal's relaxation began in space group C2/m with 14 atoms in the primitive cell, and didn't keep that symmetry.", "The lowest calculated mixture of competing phases rests on the fitted energy of Ti, with which that metal's compounds are usually off by 0.1 eV for each of its atoms, and seldom by over 0.3. Alloys and other metal-rich compounds of Ti are left out in r²SCAN+U, and one of them might lower the mixture."]}, "run_times": {"this_property": ["The learned potential PET-OMat, relaxations of a supercell with a vacancy (111 atoms, 2 defect positions): 2.1 min on 16 vCPUs (AMD EPYC).", "r²SCAN+U relaxation in a fixed cell, 23 runs (8 k-points, spin-polarised): from 4.8 min (111 atoms, 14 steps) to 29 min (111 atoms, 27 steps) on 16 vCPUs (AMD EPYC), summing to 5.5 h.", "r²SCAN+U single point, 5 runs (spin-polarised): from 19 s (28 atoms, 32 k-points) to 17 min (112 atoms, 36 k-points) on 16 vCPUs (AMD EPYC), summing to 32 min.", "r²SCAN+U relaxation in a fixed cell, with its SCF unconverged (111 atoms, 8 k-points, spin-polarised): 32 min on 16 vCPUs (AMD EPYC).", "Together these used 106 vCPU-hours.", "Its runs, timed or not, include those on the perfect crystal, but not any shared ones behind its element's energy."]}}